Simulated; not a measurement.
{"formula": "LuCuS2", "space_group": "P3m1", "property": "Seebeck coefficient against doping and temperature", "of": {"carriers": "electrons"}, "method": {"name": "Boltzmann equation at a constant relaxation time, on HSE06's bands with spin–orbit coupling, as our own script fitted them to its levels and r²SCAN's", "program": "The DFT code and BoltzTraP2 26.3.1", "known_error": "In our only tests with gaps over 1 eV in r²SCAN, on three oxides and TiCoSb, whose gaps reach 2.2 eV, it fell short of all 14 measured coefficients, typically by a third."}, "notes": ["BoltzTraP2 interpolated the bands from 347 k-points that symmetry leaves distinct, and misses further points near the edges by about 1 meV.", "Each mass is that of one parabolic band with as many electrons and the same conductivity or Seebeck coefficient.", "The values without an axis are for grains of all orientations side by side.", "While one sign of carrier conducts, the coefficient depends on how the relaxation time changes with energy, and not on its length. The second set of values has scattering in proportion to the density of states, which in doped crystals missed measurements by more, nearly always falling short, and sometimes had the wrong sign.", "Doping only moves the Fermi level in the static crystal's bands, which is crude at 10²¹ per cm³. Phonon drag and polarons are left out, and whether the crystal can be so doped or so heated isn't calculated.", "The remaining notes are on the crystal's structure and ground state.", "r²SCAN puts Cu's and Ag's filled d levels too high, so such a compound's gap is typically 0.6 to 1.1 eV too narrow, and can close."], "caution": "Some of these results are doubtful; see the notes after them.", "structure": {"cell": {"a": 3.839, "c": 6.069}, "sites": [["Lu", "1a", 0, 0, 0], ["Cu", "1b", "1/3", "2/3", 0.3935], ["S", "1b", "1/3", "2/3", 0.7696], ["S", "1c", "2/3", "1/3", 0.267]], "relaxed_in": "r²SCAN", "starting_structure": "a calculated one from the Materials Project"}, "values": {"net_doping_per_cm3": [1e+18, 1e+19, 1e+20, 1e+21], "seebeck_coefficient_microvolt_per_K": {"300 K": [-611, -414, -226, -87], "600 K": [-714, -516, -321, -142], "900 K": [-764, -566, -369, -178]}, "seebeck_coefficient_with_scattering_by_density_of_states_microvolt_per_K": {"300 K": [-544, -347, -164, -61], "600 K": [-654, -456, -265, -117], "900 K": [-721, -523, -328, -157]}, "seebeck_coefficient_by_axis_microvolt_per_K": {"a": {"300 K": [-614, -417, -229, -90], "600 K": [-718, -520, -324, -145], "900 K": [-767, -569, -371, -180]}, "c": {"300 K": [-573, -375, -184, -30], "600 K": [-648, -450, -253, -76], "900 K": [-694, -495, -298, -114]}}, "conductivity_over_relaxation_time_1e18_per_ohm_m_s": {"300 K": [0.039, 0.39, 3.9, 38], "600 K": [0.038, 0.38, 3.8, 37], "900 K": [0.037, 0.37, 3.7, 37]}, "conductivity_over_relaxation_time_by_axis_1e18_per_ohm_m_s": {"a": {"300 K": [0.054, 0.54, 5.4, 55], "600 K": [0.054, 0.54, 5.4, 54], "900 K": [0.054, 0.54, 5.4, 54]}, "c": {"300 K": [0.0095, 0.094, 0.86, 4.2], "600 K": [0.006, 0.06, 0.56, 3.5], "900 K": [0.0042, 0.042, 0.41, 2.9]}}, "fermi_level_above_the_conduction_band_bottom_eV": {"300 K": [-0.12, -0.05, 0.01, 0.13], "600 K": [-0.29, -0.17, -0.05, 0.12], "900 K": [-0.49, -0.31, -0.13, 0.09]}, "conductivity_mass_in_electron_masses": {"300 K": [0.72, 0.72, 0.72, 0.75], "600 K": [0.74, 0.74, 0.74, 0.75], "900 K": [0.75, 0.75, 0.75, 0.76]}, "seebeck_mass_in_electron_masses": {"300 K": [2.5, 2.5, 2.6, 3.1], "600 K": [2.8, 2.8, 2.8, 2.8], "900 K": [2.7, 2.7, 2.7, 2.6]}, "highest_power_factor_over_relaxation_time_1e10_W_per_m_K2_s": {"300 K": 29, "600 K": 76, "900 K": 120}, "doping_at_that_power_factor_per_cm3": {"300 K": 8e+20, "600 K": 1e+21, "900 K": 1e+21}, "seebeck_coefficient_at_that_power_factor_microvolt_per_K": {"300 K": -101, "600 K": -145, "900 K": -178}, "gap_of_these_bands_eV": 2.4}, "ground_state": {"method": "r²SCAN", "program": "dft", "energy_above_hull_meV_per_atom": 0, "magnetic_order": "none"}, "notes_on_the_results": {"notes": ["The bands are r²SCAN's, corrected by a fit to HSE06's own levels at 80 k-points. Near the edges the fit misses a point that is left out of it by about 12 meV, on average.", "The bands have a gap of 2.40 eV, against a gap of 1.62 eV in r²SCAN with spin–orbit coupling.", "Within 0.3 eV of their bottom, the conduction bands have minima at L (3 valleys). Near the valence band's top the fit misses one of HSE06's own levels by 32 meV. Valleys with a barrier of under 15 meV between them count as one.", "The highest power factor is sought among the dopings of 10¹⁷ to 10²¹ per cm³ that give the coefficient the carriers' own sign, and leave the Fermi level within 0.5 eV of the gap. At 900 K it is still rising at one of those limits."]}, "run_times": {"this_property": ["r²SCAN+SOC single point with band energies, 5 runs (4 atoms, 144 k-points): from 9 s (bands at 4 k-points) to 25 s (bands at 69 k-points) on 4 vCPUs (AMD EPYC), summing to 83 s.", "r²SCAN+SOC single point with band energies (4 atoms, 144 k-points, bands at 189 k-points): 14 s on 16 vCPUs (AMD EPYC).", "Gaussian-process model of a hybrid's correction to the bands, 4 runs: 1 to 2 s each on 4 vCPUs (Intel Xeon), summing to 6 s.", "HSE06+SOC single point with band energies, 3 runs (4 atoms, 75 k-points, light settings): from 50 s (bands at 28 k-points) to 63 s (bands at 20 k-points) on 16 vCPUs (AMD EPYC), summing to 2.9 min.", "BoltzTraP2, band interpolation and Boltzmann transport (4 atoms, 8 bands, 347 irreducible k-points): 9 s on 4 vCPUs (AMD EPYC).", "BoltzTraP2, band interpolation and search for valleys (4 atoms, 8 bands, 347 irreducible k-points): 6 s on 4 vCPUs (AMD EPYC).", "Together these used 57 vCPU-minutes."]}}